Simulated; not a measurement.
{"formula": "Cu3NbSe4", "space_group": "P-43m", "property": "the gap in a hybrid whose exact exchange follows the crystal's screening at every distance", "method": {"name": "a range-separated dielectric-dependent hybrid, starting from the crystal as relaxed in r²SCAN", "program": "dft", "run_in": "DD-RSH-CAM with spin–orbit coupling", "in_general": "DD-RSH-CAM (Chen et al., 2018, Phys. Rev. Materials 2, 073803) has full exact exchange at short range, and at long range a share 1/ε∞, by r²SCAN. Elements beyond Ni bring spin–orbit coupling, except beside some lanthanides. Zero-point motion is omitted. On 37 semiconductors without O or Cu, at measured cells, its mean error was 0.16 eV, and plain HSE06's 0.22. Many oxides' gaps are 0.5 to 1 eV too wide. The DFT code gives the permittivity, the screening and the levels. Our own scripts fit the range, and find the band edges, taking levels between the k-mesh's points from a like hybrid of shorter range.", "caveats": ["Where a band edge is made of d levels whose shell isn't full, DD-RSH-CAM's gap can be far too wide: by 1 to 3 eV in the monoxides from MnO to NiO (Liu et al., 2020, J. Phys.: Condens. Matter 32, 015502). In our tests it is 0.7 eV too wide in TiO₂, whose shell is empty, and in LiCoO₂, whose cobalt has no moment, it is 6.5 eV where HSE06 gives 4.2. In our tests DD-RSH-CAM gives Cu₂O its measured gap, but makes those of CuCl, CuBr and CuI 0.5 to 0.8 eV too wide."]}, "notes": ["The DFT code calculated the crystal as relaxed in r²SCAN, with no atom moved, and made its orbitals self-consistent in the dielectric-dependent hybrid DD-RSH-CAM. Here its share of exact exchange falls from 100% at short range to 14.4% at long range, and the rest is PBE's. The share is half way down when two electrons are 0.38 Å apart.", "The share at long range is the inverse of the electronic permittivity, which by perturbation theory in r²SCAN is 6.94.", "Where a band edge is made of d levels whose shell isn't full, DD-RSH-CAM's gap can be far too wide: by 1 to 3 eV in the monoxides from MnO to NiO (Liu et al., 2020, J. Phys.: Condens. Matter 32, 015502). In our tests it is 0.7 eV too wide in TiO₂, whose shell is empty, and in LiCoO₂, whose cobalt has no moment, it is 6.5 eV where HSE06 gives 4.2. In our tests DD-RSH-CAM gives Cu₂O its measured gap, but makes those of CuCl, CuBr and CuI 0.5 to 0.8 eV too wide."], "structure": {"cell": {"a": 5.663}, "sites": [["Cu", "3c", 0, 0.5, 0.5], ["Nb", "1b", 0.5, 0.5, 0.5], ["Se", "4e", 0.2505, 0.2505, 0.2505]], "relaxed_in": "r²SCAN", "starting_structure": "a calculated one from the Materials Project"}, "values": {"band_gap_by_DD-RSH-CAM_in_eV": 2.56, "excess_of_the_least_direct_gap_over_the_band_gap_by_DD-RSH-CAM_in_eV": 0.58, "electronic_permittivity_by_r²SCAN": 6.94, "inverse_range_of_the_screening_in_Å⁻¹": 1.25}, "notes_on_the_results": {"notes": ["The inverse range, μ = 1.25 Å⁻¹, is fitted to the screening, as calculated at 738 wavevectors in the random-phase approximation on r²SCAN's bands.", "Band gap in DD-RSH-CAM, with spin–orbit coupling: 2.56 eV, indirect, from R to X. The least direct gap is 3.14 eV, at X. Without the coupling the band gap is 2.61 eV."]}, "run_times": {"this_calculation": ["r²SCAN DFPT permittivity and Born charges with their ground state (8 atoms, 5×5×5 k-mesh, further k-points of its own for the field's response): 22 s on 4 vCPUs (AMD EPYC).", "RPA@r²SCAN dielectric matrix at one q-point with its ground state (8 atoms, 4 k-points, 757 empty bands, 150 eV screening cutoff): 17 s on 16 vCPUs (AMD EPYC).", "DD-RSH-CAM single point (8 atoms, 54 k-points): 21 s on 16 vCPUs (AMD EPYC).", "DD-RSH-CAM's screened stand-in single point with band energies (8 atoms, 54 k-points, bands at 3 k-points): 56 s on 16 vCPUs (AMD EPYC).", "r²SCAN+SOC single point with band energies (8 atoms, 32 k-points, with a search for the band edges over many further k-points): 7 s on 16 vCPUs (AMD EPYC).", "DD-RSH-CAM+SOC single point (8 atoms, 54 k-points): 3.5 min on 16 vCPUs (Intel Xeon).", "DD-RSH-CAM's screened stand-in+SOC single point with band energies (8 atoms, 54 k-points, bands at 1 k-point): 2.9 min on 16 vCPUs (AMD EPYC).", "Together these used 2.2 vCPU-hours."]}}